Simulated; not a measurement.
{"formula": "Na2CuPdBr6", "space_group": "P2_1/c", "property": "electric field gradients and quadrupole couplings", "method": {"name": "r²SCAN+U+rVV10 (U = 3 eV on Cu)", "program": "dft", "known_error": "In our tests on 74 crystals, none a known magnet or with a U, 83 quadrupole couplings lay typically 10% from the measured ones, but small ones can be far off, and in four salts with nearly degenerate d orbitals Fe's Mössbauer splittings were mostly 1.6 to 3 times too large."}, "notes": ["The gradients are for atoms at rest. Vzz is the tensor's principal value of largest size. A coupling is the size of eQVzz/h, for the isotope's tabulated quadrupole moment Q (Stone, IAEA, INDC(NDS)-0833, 2021). A site's number counts its element's sites in the structure's order.", "The gradients are those of the magnetic state, whose order, uneven filling of the orbitals or slight distortion can give a site a gradient or an asymmetry that the structure's symmetry forbids. Where it makes a site's atoms differ, the largest is given. An NQR line leaves out the hyperfine field of that order, which would split it.", "The remaining notes are on the crystal's structure and ground state.", "r²SCAN+U+rVV10 can choose the wrong magnetic order, or give one to a crystal that really has none."], "caution": "Some of these results are doubtful; see the notes after them.", "structure": {"cell": {"a": 6.682, "b": 7.3, "c": 11.762, "beta": 122.69}, "sites": [["Na", "4e", 0.2017, 0.1029, 0.7431], ["Cu", "2a", 0, 0, 0], ["Pd", "2d", 0.5, 0, 0.5], ["Br", "4e", 0.1393, 0.1824, 0.4457], ["Br", "4e", 0.2484, 0.6776, 0.444], ["Br", "4e", 0.3784, 0.0179, 0.2571]], "relaxed_in": "r²SCAN+U+rVV10 (U = 3 eV on Cu)", "starting_structure": "a calculated one from the Alexandria database"}, "values": {"sites": {"Na": {"Vzz_1e21_V_per_m2": -0.24, "asymmetry": 0.99, "isotope": "23Na", "quadrupole_coupling_size_MHz": 0.602, "highest_NQR_line_MHz": 0.347}, "Cu": {"Vzz_1e21_V_per_m2": -1.92, "asymmetry": 0.31, "Vzz_axis": "at 13° to its shortest bond (to Br)", "isotope": "63Cu", "quadrupole_coupling_size_MHz": 10.2, "highest_NQR_line_MHz": 5.2}, "Pd": {"Vzz_1e21_V_per_m2": null}, "Br1": {"Vzz_1e21_V_per_m2": 42.3, "asymmetry": 0.15, "isotope": "79Br", "quadrupole_coupling_size_MHz": 316, "highest_NQR_line_MHz": 158}, "Br2": {"Vzz_1e21_V_per_m2": 32.4, "asymmetry": 0.26, "isotope": "79Br", "quadrupole_coupling_size_MHz": 242, "highest_NQR_line_MHz": 122}, "Br3": {"Vzz_1e21_V_per_m2": 43.9, "asymmetry": 0.2, "isotope": "79Br", "quadrupole_coupling_size_MHz": 327, "highest_NQR_line_MHz": 165}}}, "ground_state": {"method": "r²SCAN+U+rVV10", "program": "dft", "energy_above_hull_meV_per_atom": 39, "magnetic_order": "antiferromagnetic"}, "notes_on_the_results": {"notes": ["In 10²¹ V/m², Vzz comes out as −6.25 (asymmetry 0.28) at Pd. That isn't given as a value, since it's what is left of large parts that cancel, on which our codes have disagreed.", "By Löwdin's projections, Cu's d orbitals hold 9.79 electrons, and dxy + dx²−y² − (dxz + dyz)/2 − dz² is +0.07, with z along the axis of Vzz. These counts move charge from anions to cations, so they compare only between sites with like neighbours, and to about 0.03 electron. A positive imbalance makes Vzz more positive, but uneven p orbitals, which aren't counted, often outweigh it.", "Where the asymmetry is near 1, Vzz's sign and axis say little.", "The remaining notes are on the crystal's structure and ground state.", "The crystal has moments on Pd, which has no U, and in our tests on such compounds so narrow a gap in r²SCAN+U+rVV10 was typically a seventh of HSE06's."]}, "run_times": {"this_property": ["r²SCAN+U+rVV10 single point with electric field gradients (40 atoms, 100 k-points, spin-polarised): 13 min on 16 vCPUs (Intel Xeon).", "r²SCAN+U+rVV10 single point (40 atoms, 100 k-points, spin-polarised): 15 min on 16 vCPUs (Intel Xeon).", "Together these used 7.4 vCPU-hours."]}}